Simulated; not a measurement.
{"formula": "RbLaNb2O7", "space_group": "Imma", "property": "phonon spectrum", "method": {"name": "harmonic phonons by finite displacements in r²SCAN", "program": "Our DFT code for the forces and phonopy 4.13 for the interpolation, with our own scripts for the force constants and sums", "known_error": "In our tests of r²SCAN, 11 of 136 crystals with a measured structure had an imaginary mode, and in 7 crystals whose lowest mode was at 20i to 73i cm⁻¹, VASP's lay within 9 cm⁻¹ of it."}, "notes": ["The force constants are from frozen waves at 5 distinct wavevectors, on a superlattice that is at least 10 Å across.", "The LO–TO splitting is from Born charges and ε∞ found by perturbation theory in our DFT code with r²SCAN.", "The zone's boundary is listed only where a wave doubles the cell.", "The dispersion's lines are in the reciprocal axes of the conventional cell, and run from Γ up to the wave that doubles the primitive cell. A point with * is interpolated, which is least sure for the lowest branches, and can make a real mode imaginary. At ζ = 0 the longitudinal modes have their shift for that direction. A mode with * that lies below the lowest calculated one may be the interpolation's own error.", "A negative frequency is an imaginary one.", "Wavevectors q are in the reciprocal axes of the conventional cell. After ≡ comes the shortest equivalent one.", "The remaining notes are on the crystal's structure and ground state.", "The gap in r²SCAN is typically 20 to 30% too narrow, by our tests."], "caution": "Some of these results are doubtful; see the notes after them.", "structure": {"cell": {"a": 5.481, "b": 22.207, "c": 5.519}, "sites": [["Rb", "4a", 0, 0, 0], ["La", "4e", 0, 0.25, 0.013], ["Nb", "8h", 0, 0.1468, 0.5045], ["O", "4e", 0, 0.25, 0.4395], ["O", "8g", 0.25, 0.1559, 0.25], ["O", "8g", 0.25, 0.6748, 0.25], ["O", "8h", 0, 0.068, 0.5495]], "relaxed_in": "r²SCAN", "starting_structure": "a calculated one from the Materials Project"}, "values": {"has_imaginary_modes": true, "most_imaginary_frequency_cm-1": -74, "most_imaginary_at": "Γ", "highest_frequency_cm-1": 940, "optical_frequencies_at_gamma_cm-1": [-74, -70, -69, 18, 40, 50, 72, 73, 94, 95, 98, 106, 107, 117, 122, 128, 141, 142, 144, 147, 157, 175, 176, 180, 188, 192, 196, 198, 206, 209, 212, 217, 247, 272, 286, 325, 326, 344, 348, 348, 351, 357, 357, 398, 419, 431, 440, 443, 468, 479, 491, 534, 542, 578, 580, 586, 595, 791, 819, 859, 900, 901, 940], "frequencies_at_zone_boundary_cm-1": {"q = (0, 0, 1) ≡ (0, 1, 0)": [-72, -70, -69, 12, 17, 24, 37, 48, 63, 66, 72, 94, 97, 99, 104, 107, 119, 123, 129, 134, 140, 147, 147, 151, 178, 179, 181, 193, 196, 197, 200, 206, 207, 211, 216, 246, 273, 286, 325, 336, 342, 348, 349, 351, 357, 357, 396, 419, 431, 440, 464, 468, 478, 534, 542, 546, 578, 580, 586, 595, 791, 818, 895, 906, 935, 938], "q = (1/2, 0, 1/2)": [14, 18, 49, 55, 66, 74, 76, 82, 86, 92, 97, 97, 98, 99, 105, 106, 122, 123, 133, 136, 146, 161, 182, 184, 192, 194, 199, 200, 231, 240, 241, 241, 253, 253, 280, 280, 306, 306, 326, 327, 327, 327, 357, 360, 369, 372, 395, 398, 398, 402, 450, 452, 517, 517, 543, 543, 565, 565, 764, 764, 782, 783, 871, 884, 884, 895], "q = (0, 1/2, 1/2)": [34, 35, 37, 58, 58, 59, 69, 70, 75, 76, 88, 99, 101, 108, 117, 119, 123, 123, 145, 156, 156, 161, 163, 166, 166, 181, 188, 201, 203, 211, 256, 257, 268, 269, 270, 280, 283, 284, 293, 301, 304, 313, 337, 354, 364, 374, 380, 394, 396, 407, 440, 472, 491, 535, 539, 551, 579, 585, 733, 739, 822, 823, 872, 888, 900, 914], "q = (1/2, 1/2, 0)": [35, 35, 58, 58, 65, 65, 78, 78, 81, 81, 110, 110, 115, 115, 116, 116, 142, 142, 149, 149, 154, 154, 171, 171, 182, 182, 188, 188, 254, 254, 258, 258, 264, 264, 270, 270, 292, 292, 298, 298, 300, 300, 336, 336, 375, 375, 392, 392, 412, 412, 453, 453, 478, 478, 564, 564, 578, 578, 766, 766, 801, 801, 880, 880, 903, 903]}, "dispersion_cm-1": {"(ζ, 0, 0)": {"ζ = 0": [-74, -69, -39, 0, 0, 0, 18, 42, 50, 72, 73, 94, 95, 98, 107, 109, 117, 122, 128, 141, 142, 144, 147, 157, 175, 176, 188, 192, 196, 196, 206, 209, 212, 217, 245, 272, 286, 325, 326, 344, 347, 348, 351, 357, 357, 398, 406, 419, 431, 440, 443, 468, 479, 491, 534, 549, 578, 580, 595, 779, 791, 819, 859, 900, 901, 940], "ζ = 1/2*": [35, 35, 58, 60, 60, 72, 75, 77, 81, 83, 110, 113, 114, 114, 115, 116, 141, 144, 144, 153, 153, 157, 164, 176, 180, 185, 187, 188, 254, 255, 258, 258, 263, 264, 270, 270, 290, 295, 296, 299, 299, 301, 336, 336, 374, 376, 390, 393, 412, 413, 453, 454, 477, 478, 564, 564, 578, 578, 765, 766, 799, 804, 874, 891, 895, 906], "ζ = 1": [-72, -70, -69, 12, 17, 24, 37, 48, 63, 66, 72, 94, 97, 99, 104, 107, 119, 123, 129, 134, 140, 147, 147, 151, 178, 179, 181, 193, 196, 197, 200, 206, 207, 211, 216, 246, 273, 286, 325, 336, 342, 348, 349, 351, 357, 357, 396, 419, 431, 440, 464, 468, 478, 534, 542, 546, 578, 580, 586, 595, 791, 818, 895, 906, 935, 938]}, "(0, ζ, 0)": {"ζ = 0": [-74, -71, -69, 0, 0, 0, 18, 40, 70, 72, 73, 95, 98, 106, 107, 108, 117, 122, 128, 141, 142, 145, 147, 157, 176, 179, 180, 188, 192, 196, 198, 206, 209, 212, 217, 247, 272, 286, 325, 337, 344, 347, 348, 351, 357, 357, 398, 419, 431, 440, 463, 468, 479, 534, 542, 546, 578, 580, 586, 595, 791, 819, 900, 901, 934, 940], "ζ = 1/2*": [-73, -70, -69, 8, 15, 19, 31, 39, 68, 69, 73, 96, 98, 101, 105, 107, 118, 123, 129, 138, 139, 146, 147, 154, 179, 179, 179, 191, 194, 198, 198, 206, 209, 211, 216, 246, 273, 286, 325, 337, 343, 348, 349, 351, 357, 357, 397, 419, 431, 440, 464, 468, 478, 534, 542, 546, 578, 580, 586, 595, 791, 818, 896, 904, 934, 939], "ζ = 1": [-72, -70, -69, 12, 17, 24, 37, 48, 63, 66, 72, 94, 97, 99, 104, 107, 119, 123, 129, 134, 140, 147, 147, 151, 178, 179, 181, 193, 196, 197, 200, 206, 207, 211, 216, 246, 273, 286, 325, 336, 342, 348, 349, 351, 357, 357, 396, 419, 431, 440, 464, 468, 478, 534, 542, 546, 578, 580, 586, 595, 791, 818, 895, 906, 935, 938]}, "(0, 0, ζ)": {"ζ = 0": [-74, -71, -69, 0, 0, 0, 22, 40, 50, 72, 73, 94, 95, 98, 106, 107, 117, 122, 129, 141, 142, 144, 147, 157, 175, 179, 180, 188, 196, 198, 206, 209, 212, 217, 247, 272, 286, 312, 325, 326, 344, 348, 351, 357, 357, 398, 419, 431, 440, 443, 456, 471, 479, 491, 534, 542, 578, 580, 586, 740, 819, 828, 859, 900, 903, 940], "ζ = 1/12*": [-77, -60, -59, -9, 21, 22, 31, 42, 47, 70, 72, 90, 100, 102, 108, 113, 117, 119, 128, 141, 142, 143, 149, 158, 175, 180, 185, 189, 195, 199, 207, 211, 218, 219, 243, 274, 287, 313, 324, 327, 342, 346, 349, 355, 355, 398, 417, 430, 435, 439, 450, 468, 487, 493, 534, 543, 580, 586, 594, 740, 819, 828, 859, 900, 902, 938], "ζ = 1/2*": [34, 35, 37, 58, 58, 59, 63, 75, 75, 76, 88, 99, 101, 108, 116, 120, 123, 123, 145, 156, 156, 160, 163, 166, 167, 179, 189, 201, 203, 211, 256, 257, 268, 269, 270, 280, 283, 284, 293, 301, 303, 313, 337, 354, 363, 374, 380, 393, 396, 407, 440, 472, 491, 535, 539, 551, 579, 585, 733, 739, 821, 825, 870, 891, 898, 914], "ζ = 1": [-72, -70, -69, 12, 17, 24, 37, 48, 63, 66, 72, 94, 97, 99, 104, 107, 119, 123, 129, 134, 140, 147, 147, 151, 178, 179, 181, 193, 196, 197, 200, 206, 207, 211, 216, 246, 273, 286, 325, 336, 342, 348, 349, 351, 357, 357, 396, 419, 431, 440, 464, 468, 478, 534, 542, 546, 578, 580, 586, 595, 791, 818, 895, 906, 935, 938]}}, "density_of_states": {"bin_width_cm-1": 50, "percent_of_modes": [5, 12, 14, 9, 9, 7, 9, 6, 5, 3, 3, 5, 0, 0, 1, 2, 2, 4, 2], "percent_imaginary": 0.9}, "mean_frequency_cm-1": null, "zero_point_energy_meV_per_atom": null, "vibrational_entropy_J_per_K_mol_atoms": null, "isochoric_heat_capacity_J_per_K_mol_atoms": null}, "measured": ["Measured on RbLaNb2O7 (P4/mmm): highest zone-centre phonon 930 cm⁻¹ (powder, Raman)."], "ground_state": {"method": "r²SCAN", "program": "our DFT code", "energy_above_hull_meV_per_atom": 11, "magnetic_order": "none"}, "notes_on_the_results": {"notes": ["There are imaginary modes at 2 of the 5 wavevectors that were calculated. The lowest calculated mode is 74i cm⁻¹ at Γ. It has 85% of its kinetic energy on O and 14% on La. O moves furthest. So the crystal would distort at 0 K, unless zero-point motion prevents it. Heat can make such a structure stable, which harmonic phonons can't show.", "The optical frequencies at Γ are without the shift of the longitudinal modes, which takes none above the highest.", "The sums over the modes don't count as values, since they need every mode to be real. With every imaginary mode, which is 0.9% of all, taken as a real one of the same size, the sums over the zone give a mean frequency of 315 cm⁻¹, a zero-point energy of 58.6 meV per atom, and at 298 K an entropy of 25.9 and a heat capacity of 19.9 J/(K·mol of atoms). The lowest gap in the spectrum runs from 828 to 859 cm⁻¹."]}, "run_times": {"this_property": ["Our DFT code, r²SCAN single point (22 atoms, 72 k-points): 26 s on 4 vCPUs (AMD EPYC).", "Our DFT code, r²SCAN single point, 92 runs: from 9 s (22 atoms, 72 k-points) to 47 s (44 atoms, 36 k-points) on 16 vCPUs, summing to 39 min.", "Our DFT code, r²SCAN DFPT permittivity and Born charges with their ground state (22 atoms, 48 k-points, further k-points of its own for the field's response): 24 s on 16 vCPUs (AMD EPYC).", "phonopy, phonon spectrum and thermal properties from given force constants (22 atoms): 11 s on 4 vCPUs (AMD EPYC).", "phonopy, phonon density of states from given force constants (22 atoms): 4 s on 4 vCPUs (AMD EPYC).", "phonopy, phonon dispersion from given force constants (22 atoms): 2 s on 4 vCPUs (AMD EPYC).", "Together these used 11 vCPU-hours."]}}